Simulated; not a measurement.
{"formula": "RbK2AcCl6", "space_group": "P2_1/c", "property": "Bader charges", "method": {"name": "r²SCAN+rVV10, with Bader's analysis of the density", "program": "our DFT code", "known_error": "In our tests on over 100 crystals, our DFT code's and VASP's mean charges of an element differed by 0.01 e in the median, and by about 0.3 e at most, in perchlorates, where our DFT code's match a calculation with all the electrons."}, "notes": ["A Bader charge is not an oxidation state: in a salt it's usually smaller, and in an alloy it also counts how the atoms share the space.", "Our own script averages the atoms' charges, and gives any maximum of the density on a bond between two like atoms of a non-metal or metalloid to those atoms.", "The values leave out spin–orbit coupling.", "The remaining notes are on the crystal's structure and ground state.", "The gap of a halide in r²SCAN+rVV10 is typically 25 to 35% too narrow, by our tests."], "values": {"mean_charges_e": {"Rb": 0.86, "K": 0.87, "Ac": 2.25, "Cl": -0.81}, "mean_basin_volumes_Å3": {"Rb": 28.0, "K": 22.2, "Ac": 24.4, "Cl": 38.4}}, "structure": {"cell": {"a": 7.628, "b": 8.255, "c": 12.7, "beta": 121.85}, "sites": [["Rb", "2a", 0, 0, 0], ["K", "4e", 0.2007, 0.0767, 0.7303], ["Ac", "2d", 0.5, 0, 0.5], ["Cl", "4e", 0.135, 0.1689, 0.446], ["Cl", "4e", 0.2342, 0.7191, 0.3992], ["Cl", "4e", 0.4232, 0.0929, 0.2606]], "relaxed_in": "r²SCAN+rVV10", "starting_structure": "a calculated one from the Alexandria database"}, "ground_state": {"method": "r²SCAN+rVV10", "program": "our DFT code", "energy_above_hull_meV_per_atom": 77, "magnetic_order": "none"}, "notes_on_the_results": {"notes": ["The basins leave out 4% of the cell, where the density is under 0.001 electrons per bohr³."]}, "run_times": {"this_property": ["Our DFT code, r²SCAN+rVV10 single point with Bader charges (20 atoms, 60 k-points): 39 s on 16 vCPUs (Intel Xeon)."]}}